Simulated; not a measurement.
{"formula": "Ca2LuNbO6", "space_group": "P2_1/c", "property": "Seebeck coefficient against doping and temperature", "of": {"carriers": "electrons"}, "method": {"name": "Boltzmann equation at a constant relaxation time, on HSE06's bands with spin–orbit coupling, as our own script fitted them to its levels and r²SCAN's", "program": "The DFT code and BoltzTraP2 26.3.1", "known_error": "In our only tests with gaps over 1 eV in r²SCAN, on three oxides and TiCoSb, whose gaps reach 2.2 eV, it fell short of all 14 measured coefficients, typically by a third."}, "notes": ["BoltzTraP2 interpolated the bands from 215 k-points that symmetry leaves distinct, and misses further points near the edges by about 2 meV.", "Each mass is that of one parabolic band with as many electrons and the same conductivity or Seebeck coefficient.", "The values without an axis are for grains of all orientations side by side. In so low a symmetry the axes are the conductivity's principal ones, which are found anew at each doping and temperature.", "While one sign of carrier conducts, the coefficient depends on how the relaxation time changes with energy, and not on its length. The second set of values has scattering in proportion to the density of states, which in doped crystals missed measurements by more, nearly always falling short, and sometimes had the wrong sign.", "Doping only moves the Fermi level in the static crystal's bands, which is crude at 10²¹ per cm³. Phonon drag and polarons are left out, and whether the crystal can be so doped or so heated isn't calculated.", "The remaining notes are on the crystal's structure and ground state.", "In a wide-gap oxide of Ti, V, Nb, Ta, Mo or W, the gap in r²SCAN is typically 0 to 15% below the measured edge of absorption, by our tests."], "caution": "Some of these results are doubtful; see the notes after them.", "structure": {"cell": {"a": 5.552, "b": 5.766, "c": 9.719, "beta": 124.76}, "sites": [["Ca", "4e", 0.2623, 0.054, 0.7477], ["Lu", "2a", 0, 0, 0], ["Nb", "2d", 0.5, 0, 0.5], ["O", "4e", 0.1546, 0.0432, 0.2634], ["O", "4e", 0.2637, 0.6876, 0.0538], ["O", "4e", 0.3785, 0.213, 0.0617]], "relaxed_in": "r²SCAN", "starting_structure": "a calculated one from the Open Quantum Materials Database"}, "values": {"net_doping_per_cm3": [1e+18, 1e+19, 1e+20, 1e+21], "seebeck_coefficient_microvolt_per_K": {"300 K": [-516, -322, -168, -104], "600 K": [-692, -496, -310, -158], "900 K": [-767, -569, -374, -192]}, "seebeck_coefficient_with_scattering_by_density_of_states_microvolt_per_K": {"300 K": [-434, -240, -71, -31], "600 K": [-554, -357, -171, -63], "900 K": [-640, -442, -250, -101]}, "seebeck_coefficient_by_axis_microvolt_per_K": {"best conducting": {"300 K": [-508, -314, -159, -103], "600 K": [-689, -492, -308, -164], "900 K": [-771, -573, -378, -198]}, "second": {"300 K": [-522, -329, -178, -108], "600 K": [-700, -503, -316, -154], "900 K": [-766, -568, -372, -186]}, "third": {"300 K": [-520, -326, -168, -102], "600 K": [-688, -491, -306, -156], "900 K": [-764, -566, -371, -190]}}, "conductivity_over_relaxation_time_1e18_per_ohm_m_s": {"300 K": [0.025, 0.24, 2.2, 18], "600 K": [0.02, 0.2, 1.9, 17], "900 K": [0.017, 0.17, 1.6, 15]}, "conductivity_over_relaxation_time_by_axis_1e18_per_ohm_m_s": {"best conducting": {"300 K": [0.029, 0.29, 2.5, 20], "600 K": [0.022, 0.22, 2.1, 19], "900 K": [0.019, 0.19, 1.8, 17]}, "second": {"300 K": [0.023, 0.23, 2.2, 19], "600 K": [0.02, 0.2, 2.0, 18], "900 K": [0.017, 0.17, 1.7, 16]}, "third": {"300 K": [0.022, 0.21, 2.0, 15], "600 K": [0.017, 0.17, 1.7, 14], "900 K": [0.014, 0.14, 1.4, 13]}}, "fermi_level_above_the_conduction_band_bottom_eV": {"300 K": [-0.09, -0.02, 0.06, 0.17], "600 K": [-0.25, -0.13, -0.01, 0.15], "900 K": [-0.46, -0.28, -0.1, 0.11]}, "conductivity_mass_in_electron_masses": {"300 K": [1.1, 1.2, 1.3, 1.5], "600 K": [1.4, 1.4, 1.5, 1.7], "900 K": [1.7, 1.7, 1.7, 1.9]}, "seebeck_mass_in_electron_masses": {"300 K": [1.2, 1.2, 1.6, 3.8], "600 K": [2.3, 2.4, 2.6, 3.3], "900 K": [2.8, 2.8, 2.8, 3.0]}, "highest_power_factor_over_relaxation_time_1e10_W_per_m_K2_s": {"300 K": 20, "600 K": 43, "900 K": 56}, "doping_at_that_power_factor_per_cm3": {"300 K": 1e+21, "600 K": 1e+21, "900 K": 1e+21}, "seebeck_coefficient_at_that_power_factor_microvolt_per_K": {"300 K": -104, "600 K": -158, "900 K": -192}, "gap_of_these_bands_eV": 4.98}, "ground_state": {"method": "r²SCAN", "program": "dft", "energy_above_hull_meV_per_atom": 0, "magnetic_order": "none"}, "notes_on_the_results": {"notes": ["The bands are r²SCAN's, corrected by a fit to HSE06's own levels at 62 k-points. Near the edges the fit misses a point that is left out of it by about 21 meV, on average.", "The bands have a gap of 4.98 eV, against a gap of 3.60 eV in r²SCAN with spin–orbit coupling.", "Within 0.3 eV of their bottom, the conduction bands have minima at Γ (one valley), at Γ (one valley, 0.13 eV higher), at the zone-boundary point k = (0.5, 0.5, −0.5) (one valley, shared by 2 bands, 0.13 eV higher) and at Γ (one valley, 0.28 eV higher). Here k is in the reciprocal axes of the conventional cell. Near the valence band's top the fit misses one of HSE06's own levels by 56 meV. Valleys with a barrier of under 15 meV between them count as one.", "The highest power factor is sought among the dopings of 10¹⁷ to 10²¹ per cm³ that give the coefficient the carriers' own sign, and leave the Fermi level within 0.5 eV of the gap. At 300, 600 and 900 K it is still rising at one of those limits.", "The remaining notes are on the crystal's structure and ground state.", "Learned potentials relaxed some other structures of this formula and put them higher, and DFT didn't calculate them, so one may still be lower."]}, "run_times": {"this_property": ["r²SCAN+SOC single point with band energies, 6 runs (20 atoms, 36 k-points): from 11 s (bands at 8 k-points) to 88 s (bands at 73 k-points) on 16 vCPUs, summing to 4.8 min.", "Gaussian-process model of a hybrid's correction to the bands, 5 runs: 2 to 4 s each on 4 vCPUs (AMD EPYC), summing to 12 s.", "HSE06+SOC single point with band energies, 8 runs (20 atoms, 18 k-points, light settings): from 46 s to 2.2 min (both of those: bands at 6 k-points) on 32 vCPUs, summing to 14 min.", "BoltzTraP2, band interpolation and Boltzmann transport (20 atoms, 26 bands, 215 irreducible k-points): 10 s on 4 vCPUs (AMD EPYC).", "BoltzTraP2, band interpolation and search for valleys (20 atoms, 26 bands, 215 irreducible k-points): 4 s on 4 vCPUs (AMD EPYC).", "Together these used 8.8 vCPU-hours."]}}